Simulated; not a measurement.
{"formula": "LaPdSbO6", "space_group": "P312", "property": "Seebeck coefficient against doping and temperature", "of": {"carriers": "holes"}, "method": {"name": "Boltzmann equation at a constant relaxation time, on r²SCAN's bands with spin–orbit coupling", "program": "The DFT code and BoltzTraP2 26.3.1", "known_error": "In our only tests with gaps over 1 eV in r²SCAN, on three oxides and TiCoSb, whose gaps reach 2.2 eV, it fell short of all 14 measured coefficients, typically by a third."}, "notes": ["BoltzTraP2 interpolated the bands from 69 k-points that symmetry leaves distinct, and misses further points near the edges by about 2 meV.", "Each mass is that of one parabolic band with as many holes and the same conductivity or Seebeck coefficient.", "The values without an axis are for grains of all orientations side by side.", "While one sign of carrier conducts, the coefficient depends on how the relaxation time changes with energy, and not on its length. The second set of values has scattering in proportion to the density of states, which in doped crystals missed measurements by more, nearly always falling short, and sometimes had the wrong sign.", "Doping only moves the Fermi level in the static crystal's bands, which is crude at 10²¹ per cm³. Phonon drag and polarons are left out, and whether the crystal can be so doped or so heated isn't calculated.", "The remaining notes are on the crystal's structure and ground state.", "In our tests on compounds of Rh, Ir, Pd, Pt or Au with oxygen or a halogen, the gap in r²SCAN was typically 30 to 50% narrower than HSE06's, which may itself be too wide."], "caution": "Some of these results are doubtful; see the notes after them.", "values": {"net_doping_per_cm3": [1e+18, 1e+19, 1e+20, 1e+21], "seebeck_coefficient_microvolt_per_K": {"300 K": [757, 559, 363, 179], "600 K": [825, 626, 428, 231], "900 K": [857, 658, 460, 262]}, "seebeck_coefficient_with_scattering_by_density_of_states_microvolt_per_K": {"300 K": [655, 457, 265, 109], "600 K": [774, 576, 379, 192], "900 K": [828, 630, 432, 238]}, "seebeck_coefficient_by_axis_microvolt_per_K": {"a": {"300 K": [762, 564, 369, 189], "600 K": [834, 636, 438, 240], "900 K": [862, 664, 465, 266]}, "c": {"300 K": [751, 553, 357, 168], "600 K": [813, 615, 416, 218], "900 K": [850, 652, 453, 256]}}, "conductivity_over_relaxation_time_1e18_per_ohm_m_s": {"300 K": [0.0062, 0.062, 0.61, 5.8], "600 K": [0.0045, 0.045, 0.45, 4.2], "900 K": [0.0035, 0.035, 0.35, 3.4]}, "conductivity_over_relaxation_time_by_axis_1e18_per_ohm_m_s": {"a": {"300 K": [0.0048, 0.048, 0.48, 4.5], "600 K": [0.0038, 0.038, 0.38, 3.6], "900 K": [0.003, 0.03, 0.3, 2.9]}, "c": {"300 K": [0.0089, 0.089, 0.89, 8.3], "600 K": [0.006, 0.06, 0.59, 5.5], "900 K": [0.0045, 0.045, 0.44, 4.2]}}, "fermi_level_below_the_valence_band_top_eV": {"300 K": [-0.15, -0.09, -0.03, 0.04], "600 K": [-0.38, -0.26, -0.14, -0.01], "900 K": [-0.62, -0.44, -0.26, -0.08]}, "conductivity_mass_in_electron_masses": {"300 K": [4.6, 4.6, 4.6, 4.9], "600 K": [6.2, 6.2, 6.3, 6.6], "900 K": [8.0, 8.0, 8.0, 8.4]}, "seebeck_mass_in_electron_masses": {"300 K": [7.7, 7.7, 7.8, 8.0], "600 K": [6.5, 6.5, 6.5, 6.2], "900 K": [5.6, 5.6, 5.5, 5.4]}, "highest_power_factor_over_relaxation_time_1e10_W_per_m_K2_s": {"300 K": 18, "600 K": 23, "900 K": 23}, "doping_at_that_power_factor_per_cm3": {"300 K": 1e+21, "600 K": 1e+21, "900 K": 1e+21}, "seebeck_coefficient_at_that_power_factor_microvolt_per_K": {"300 K": 179, "600 K": 231, "900 K": 262}, "gap_of_these_bands_eV": 2.17}, "structure": {"cell": {"a": 5.232, "c": 5.237}, "sites": [["La", "1a", 0, 0, 0], ["Pd", "1d", "1/3", "2/3", 0.5], ["Sb", "1f", "2/3", "1/3", 0.5], ["O", "6l", 0.3673, 0.0014, 0.7107]], "relaxed_in": "r²SCAN", "starting_structure": "a calculated one, made by putting other elements into a structure from the Materials Project or the Crystallography Open Database and relaxing it with the learned potential PET-OMat"}, "ground_state": {"method": "r²SCAN", "program": "dft", "energy_above_hull_meV_per_atom": 0, "magnetic_order": "none"}, "notes_on_the_results": {"notes": ["The bands have a gap of 2.17 eV, against a gap of 2.22 eV without spin–orbit coupling. r²SCAN puts empty f bands too low and filled ones too high, so these results would be unreliable if the narrow f bands of La lay near a band edge, which this calculation doesn't tell.", "Within 0.3 eV of their top, the valence bands have maxima at K (2 valleys, in one spin–orbit branch), at M (3 valleys, in one spin–orbit branch, 0.04 eV lower), at L (one valley, 0.06 eV lower), at a point near k = (0.33, 0.33, 0.22) (2 valleys, in one spin–orbit branch, 0.18 eV lower) and further off at other points. Here k is in the reciprocal axes of the conventional cell. Valleys with a barrier of under 15 meV between them count as one. Where the coupling parts the spins, a valley that is named for a point may lie beside it.", "The highest power factor is sought among the dopings of 10¹⁷ to 10²¹ per cm³ that give the coefficient the carriers' own sign, and leave the Fermi level within 0.5 eV of the gap. At 300, 600 and 900 K it is still rising at one of those limits."]}, "run_times": {"this_property": ["r²SCAN+SOC single point with band energies, 2 runs (9 atoms, 81 k-points): 10 s (bands at 44 k-points) and 13 s (bands at 53 k-points) on 16 vCPUs (AMD EPYC).", "BoltzTraP2, band interpolation and Boltzmann transport (9 atoms, 16 bands, 69 irreducible k-points): 9 s on 4 vCPUs (Intel Xeon).", "BoltzTraP2, band interpolation and search for valleys (9 atoms, 16 bands, 69 irreducible k-points): 2 s on 4 vCPUs (Intel Xeon).", "Together these used 6.9 vCPU-minutes."]}}